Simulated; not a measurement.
{"formula": "TaMoMn4", "space_group": "F-43m", "property": "optical response and colour of a metal", "method": {"name": "r²SCAN", "program": "dft", "known_error": "In our tests on 21 metals, its reflectance near 633 nm missed the measured one by 4 percentage points in the median, but by 19 to 28 in copper, TiN and AuAl₂, and in an earlier test by 38 in VN."}, "notes": ["The spectrum is that of independent particles, without local fields or spin–orbit coupling. The free electrons' damping isn't calculated, but taken as 0.1 eV. The transitions between bands are smeared by 0.1 eV, and their lifetimes, which would smooth peaks and dips, are left out.", "A reflectance is a flat surface's at normal incidence, and the colour is that of its mirror reflection in daylight. They and ε are means over polarisations. The film is free-standing and has that mean ε, and the sunlight is AM1.5G. The sphere is far smaller than the wavelength, and a value for a range is a mean over photon energy.", "These are the figures of the magnetic order that is given, and can change much with that order. The plasma energy and colour can be far off if the moments are false. Its magnetic order, with its orbitals, has less symmetry than the structure, and so adds to any difference between polarisations. Domains, or warmth, would average that part out.", "The lowest plasmon is taken as the first energy at which ε₁ rises through zero with an ε₂ under 2, or under 5 if that zero is sharp. The strongest peak of energy loss can lie far higher. Over 8 eV ε₁ often grazes zero, so the plasmon can be many eV wide, and another zero could have counted. Its energy hasn't been tested against measurement.", "The remaining notes are on the crystal's structure and ground state.", "r²SCAN can give a metal moments that are too large, or that the real one lacks, and can choose the wrong order."], "caution": "The crystal's structure or ground state is in some doubt; see the notes after the results.", "values": {"unscreened_plasma_energy_of_free_electrons_eV": 1.7, "polarisation_of_plasmon_and_onset": "in the direction in which the crystal conducts best", "lowest_plasmon_eV": 20.08, "interband_onset_eV": null, "reflectance_percent": {"450 nm": 55, "550 nm": 56, "633 nm": 58, "650 nm": 58}, "permittivity_at_633_nm": {"ε1": 3.6, "ε2": 30}, "interband_ε2": {"0.5 eV": 72, "0.75 eV": 51, "1 eV": 41, "1.25 eV": 39, "1.5 eV": 38, "2 eV": 29, "3 eV": 23, "5 eV": 12}, "colour_CIELAB": {"L*": 80, "a*": 0, "b*": 1, "C*": 1}, "sunlight_absorbed_by_an_opaque_piece_percent": 41, "daylight_through_a_10_nm_film_percent": 16, "width_of_hyperbolic_range_eV": null, "absorption_of_a_small_sphere_in_water_um2_per_um3": {"400 to 700 nm": 9.9, "700 to 1350 nm": 3.4}, "mean_interband_ε2_from_800_to_2500_nm": 46}, "structure": {"cell": {"a": 6.964}, "sites": [["Ta", "4a", 0, 0, 0], ["Mo", "4c", 0.25, 0.25, 0.25], ["Mn", "16e", 0.6251, 0.6251, 0.6251]], "relaxed_in": "r²SCAN", "starting_structure": "a calculated one from the Alexandria database"}, "ground_state": {"method": "r²SCAN", "program": "dft", "energy_above_hull_meV_per_atom": 110, "magnetic_order": "antiferromagnetic"}, "notes_on_the_results": {"notes": ["The free electrons' plasma energy is 1.70 eV (1.8 along b, 1.7 along c and 1.6 along a). The plasmon is given for light polarised in the direction in which the crystal conducts best. That polarisation's ε₁ first rises through zero at 9.50 eV, but with an ε₂ of 2.3 that is too damped to count as a plasmon. With such a loss a zero counts only if its width is under a fifth of its energy, and this one's width is 5.09 eV. The lowest zero that is sharp, or has little loss, is the plasmon at 20.08 eV.", "For light polarised in the direction in which the crystal conducts best, the ε₂ of the transitions between bands is already over 1 at 0.3 eV, the lowest energy that is looked at, so no onset is given. A clear window, in which it stays under 1 just above the plasmon, is looked for only where the plasmon lies under 5 eV.", "At 633 nm, depending on the polarisation, the reflectance runs from 56 to 62%, a contrast of 6 points.", "The absorption of a small sphere of it in water has no strong, clear peak between 0.5 and 5 eV, but rises to 44 μm² per μm³ by 5 eV. The sphere's plasmon needs ε₁ near −3.5 and a small ε₂.", "From 1.96 eV to 2.65 eV, ε₁ is negative for one polarisation and positive for another, and that is the widest of several such stretches. But to count as hyperbolic it has to be larger in size than ε₂ in both, and no such range is 0.05 eV wide. Within that stretch it comes nearest at 2.52 eV, where ε is −1.5 + 23i along c and 3.0 + 25i along b.", "The order of its spins splits polarisations that the structure makes alike, so its contrast between polarisations and any hyperbolic range may owe something to that order, and aren't given as values.", "The remaining notes are on the crystal's structure and ground state.", "In its magnetic order, a distortion strains the crystal by up to 0.3% and shifts atoms by up to 0.06 Å, which is averaged out in the structure that is given."]}, "run_times": {"this_property": ["r²SCAN single point with independent-particle optics (12 atoms, 500 k-points, 201 bands, k·p interpolation between the k-points, spin-polarised): 6.3 min on 16 vCPUs (Intel Xeon)."]}}